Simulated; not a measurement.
{"formula": "CaMgTaN3", "space_group": "P2_1/m", "property": "band gap", "method": {"name": "HSE06, without phonons or spin–orbit coupling, but for the values that name the coupling", "program": "dft", "known_error": "In our tests on 150 semiconductors to which it gave 1 to 4 eV, HSE06 missed the measured gap by 0.3 eV on average, and was up to about 1 eV too narrow in ionic ones."}, "notes": ["HSE06's band edges were sought on its k-mesh, at points where the ground state's bands lie at or near their edges, and where its own levels pointed to a narrower gap. So a place that symmetry doesn't fix is usually taken from those bands, and is only rough.", "The change that spin–orbit coupling makes to the gap is from HSE06 made self-consistent with it.", "Coordinates of k are in the reciprocal axes of the conventional cell."], "values": {"band_gap_eV": 1.89, "gap_type": "indirect", "valence_top_at": "near k = (0, 0.11, 0)", "conduction_bottom_at": "Γ", "least_direct_gap_eV": 2.0, "least_direct_gap_at": "Γ", "band_gap_with_spin_orbit_eV": 1.9, "least_direct_gap_with_spin_orbit_eV": 1.99}, "structure": {"cell": {"a": 5.828, "b": 3.136, "c": 7.793, "beta": 91.17}, "sites": [["Ca", "2e", 0.0858, 0.25, 0.3279], ["Mg", "2e", 0.7343, 0.25, 0.0033], ["Ta", "2e", 0.4025, 0.25, 0.6839], ["N", "2e", 0.1356, 0.25, 0.8301], ["N", "2e", 0.4275, 0.25, 0.1758], ["N", "2e", 0.7126, 0.25, 0.4797]], "relaxed_in": "r²SCAN", "starting_structure": "a calculated one from the Alexandria database"}, "ground_state": {"method": "r²SCAN", "program": "dft", "energy_above_hull_meV_per_atom": 62, "band_gap_eV": 1.3, "band_gap_with_spin_orbit_eV": 1.31, "magnetic_order": "none"}, "notes_on_the_results": {"notes": ["At their nearest, the two edges' k-points lie 0.22 Å⁻¹ apart."]}, "run_times": {"this_property": ["HSE06 single point with band energies, 2 runs (12 atoms): 10 s (30 k-points, bands at 1 k-point) and 19 s (135 k-points, bands at 4 k-points) on 16 vCPUs (AMD EPYC).", "HSE06+SOC single point with band energies (12 atoms, 30 k-points, bands at 1 k-point): 36 s on 16 vCPUs (AMD EPYC).", "Together these used 17 vCPU-minutes."]}}